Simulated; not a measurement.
{"formula": "Pt2GaTe3", "space_group": "P-3m1", "property": "relaxed structure and formation energy", "method": {"name": "r²SCAN+rVV10", "program": "our DFT code", "known_error": "On layered crystals in our tests, it missed measured formation enthalpies by 0.08 eV per atom and volumes by 1.9% on average. Its competing phases and elements may have used any of our builds. Put on one zero, their energies agreed within 0.13 meV per atom in nine of ten, but about one magnetic run in fifty ended in another state."}, "notes": ["A learned potential took the relaxation's first steps, and DFT finished it. No distortion of lower symmetry was looked for, except any that an order of spins or orbitals brings, so the crystal may be unstable against one.", "The values with spin–orbit coupling rest on a further run, with no atom moved. All the others leave it out. In our tests on six compounds, our DFT code and VASP differed by 0.01 eV per atom on average in the coupling's effect on the formation energy.", "The hull is built from a list of measured and predicted phases of these elements, in the same method. Most of those were relaxed by a learned potential and then loosely by DFT, which in a few left the potential's cell as it was.", "In our tests the cohesive energies of 22 transition metals missed by 0.4 eV per atom on average, and a compound carries its elements' errors in proportion.", "The states at the Fermi level are averaged over about 0.1 eV.", "A label such as Pt1 counts that element's sites, in the structure's order.", "The formation energy is relative to fcc Pt, α-Ga and trigonal Te.", "Our list of phases has no other structure of this formula, so none was compared."], "structure": {"cell": {"a": 7.922, "c": 5.285}, "sites": [["Pt", "1a", 0, 0, 0], ["Pt", "3e", 0.5, 0, 0], ["Ga", "2d", "1/3", "2/3", 0.2505], ["Te", "6i", 0.1703, 0.8297, 0.7413]], "relaxed_in": "r²SCAN+rVV10", "before_relaxation": {"source": "a calculated one from the Alexandria database", "space_group": "P-3m1", "cell": {"a": 8.032, "c": 5.358}, "sites": [["Pt", "1a", 0, 0, 0], ["Pt", "3e", 0.5, 0, 0], ["Ga", "2d", "1/3", "2/3", 0.2501], ["Te", "6i", 0.1699, 0.8301, 0.7454]]}}, "values": {"formation_energy_eV_per_atom": -0.427, "energy_above_hull_meV_per_atom": 78, "cohesive_energy_eV_per_atom": 4.23, "band_gap_eV": 0.0, "states_at_fermi_level_per_eV_per_atom": 0.21, "unenhanced_sommerfeld_coefficient_mJ_per_K2_per_mol_of_atoms": 0.5, "density_g_per_cm3": 9.74, "volume_Å3_per_atom": 23.94, "magnetic_order": "none", "formation_energy_with_spin_orbit_eV_per_atom": -0.399, "band_gap_with_spin_orbit_eV": 0.0, "states_at_fermi_level_with_spin_orbit_per_eV_per_atom": 0.23, "dimensions_of_bonding": 2, "is_polar": false, "nearest_neighbours_Å": {"Pt–Ga": 2.64, "Pt–Te": 2.64}, "neighbours": {"Pt1": "6 Te at 2.71 Å [PtTe₆ octahedron, angles 83 to 97°]", "Pt2": "2 Ga at 2.64 Å and 4 Te at 2.64 Å", "Ga": "3 Pt at 2.64 Å and 6 Te (3 at 3.43 and 3 at 3.50 Å) [6 more Te at 3.96 Å]", "Te": "3 Pt (2 at 2.64 and 1 at 2.71 Å) and 2 Ga at 3.43 and 3.50 Å"}, "shortest_distances_of_other_pairs_Å": {"Pt–Pt": 3.96}, "lowest_mixture_of_other_formulas": [{"formula": "PtTe2", "space_group": "P-3m1", "share_of_atoms": 0.5, "formation_energy_eV_per_atom": -0.427, "structure_is_from": "the Materials Project"}, {"formula": "PtGaTe", "space_group": "Pbca", "share_of_atoms": 0.5, "formation_energy_eV_per_atom": -0.584, "structure_is_by_analogy": true}], "energy_above_that_mixture_meV_per_atom": 78}, "notes_on_the_results": {"notes": ["Through its 6 Te, Pt1 shares edges with 6 Pt, and corners with 12 Ga. Through its 4 Te, Pt2 shares edges with 2 Pt and 4 Ga, and corners with 4 Pt (Pt–Te–Pt 97°). Through its 6 Te, Ga shares faces with 2 Ga, edges with 6 Pt, and corners with 6 Pt.", "The strongest bonds, judged by their lengths, form layers, and the shortest contact between those is Ga–Te at 3.43 Å.", "The relaxed crystal is itself among the listed phases, one built by analogy with a form of TlPt₂Te₃.", "No lower state came from starting with parallel spins.", "Its electrons could fill whole bands, but these overlap the next by at least 1.32 eV."]}, "run_times": {"relaxation_and_ground_state": ["The learned potential PET-MAD, first guess at the structure, which DFT may not use (12 atoms): 17 s on 4 vCPUs (AMD EPYC).", "Our DFT code, r²SCAN+rVV10 single point, 2 runs (12 atoms): 26 s (144 k-points, light settings) and 40 s (36 k-points, spin-polarised) on 4 vCPUs (Intel Xeon).", "Our DFT code, r²SCAN+rVV10 single point, 2 runs (12 atoms, 144 k-points, spin-polarised, light settings): 4 to 9 s each on 16 vCPUs.", "Our DFT code, r²SCAN+rVV10 relaxation, 2 runs (12 atoms): 13 s (175 k-points, 7 steps) and 16 s (480 k-points, 4 steps) on 16 vCPUs (AMD EPYC).", "Our DFT code, r²SCAN+rVV10 single point with band energies (12 atoms, 180 k-points, bands at 132 k-points): 17 s on 16 vCPUs (AMD EPYC).", "Our DFT code, r²SCAN+rVV10 single point with density of states (12 atoms, 72 k-points, 576-point k-mesh for the density of states): 10 s on 16 vCPUs (Intel Xeon).", "Our DFT code, r²SCAN+rVV10+SOC single point with density of states (12 atoms, 72 k-points, 576-point k-mesh for the density of states): 83 s on 16 vCPUs (Intel Xeon).", "Together these used 46 vCPU-minutes."]}}